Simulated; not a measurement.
{"formula": "Bi2I4O13", "space_group": "P2_12_12_1", "property": "relaxed structure and ground state", "method": {"name": "rev-vdW-DF2", "program": "VASP 6.6.1", "in_general": "The crystal is relaxed with density functional theory in VASP, a plane-wave PAW code, using rev-vdW-DF2, a nonlocal van der Waals functional, with spin. DFT starts from a learned potential's guess (PET-MAD or PET-OMat) where that lies near the starting structure, and from the starting structure too where the guess goes far. A few collinear magnetic orders are tried wherever a moment survives, and the relaxation keeps the starting symmetry unless such an order lowers it. All this is at 0 K, for perfectly ordered crystals, without zero-point energy, spin–orbit coupling or a Hubbard U. VASP gives the energies, forces and stresses, and our own optimiser moves the atoms and the cell, with the stress corrected for the finite cutoff.", "caveats": ["Spin–orbit coupling, which is left out, may narrow this gap. In our tests on 266 insulators with bismuth, pooled over methods from PBE and r²SCAN to hybrids and G₀W₀, it took 0.45 eV off the gap in the median, and up to 1.7."]}, "values": {"volume_Å3_per_atom": 15.66, "density_g_per_cm3": 6.33, "formation_energy_eV_per_atom": -0.698, "band_gap_eV": 2.84, "least_direct_gap_eV": 2.84, "magnetic_order": "none"}, "structure": {"cell": {"a": 5.683, "b": 12.367, "c": 16.932}, "sites": [["Bi", "4a", 0.2184, 0.1534, 0.1752], ["Bi", "4a", 0.2374, 0.511, 0.2012], ["I", "4a", 0.0642, 0.141, 0.9702], ["I", "4a", 0.1243, 0.5483, 0.9288], ["I", "4a", 0.1913, 0.8282, 0.236], ["I", "4a", 0.2381, 0.8319, 0.913], ["O", "4a", 0.0198, 0.0693, 0.3999], ["O", "4a", 0.0387, 0.5052, 0.5582], ["O", "4a", 0.0457, 0.6301, 0.4249], ["O", "4a", 0.0634, 0.1685, 0.5555], ["O", "4a", 0.0742, 0.5372, 0.821], ["O", "4a", 0.0904, 0.9419, 0.5492], ["O", "4a", 0.0843, 0.3312, 0.2016], ["O", "4a", 0.0893, 0.8436, 0.8154], ["O", "4a", 0.0927, 0.2924, 0.3926], ["O", "4a", 0.0938, 0.9841, 0.2238], ["O", "4a", 0.0948, 0.1534, 0.8158], ["O", "4a", 0.1373, 0.6671, 0.2629], ["O", "4a", 0.1994, 0.717, 0.5588]], "relaxed_in": "rev-vdW-DF2", "starting_structure": "a measured one from the Crystallography Open Database", "before_relaxation": {"space_group": "P2_12_12_1", "cell": {"a": 5.683, "b": 12.394, "c": 16.849}, "sites": [["Bi", "4a", 0.216, 0.1559, 0.175], ["Bi", "4a", 0.2277, 0.5123, 0.2027], ["I", "4a", 0.0604, 0.1405, 0.97], ["I", "4a", 0.1202, 0.547, 0.9276], ["I", "4a", 0.1887, 0.8279, 0.2353], ["I", "4a", 0.236, 0.8325, 0.9115], ["O", "4a", 0.0286, 0.0683, 0.3987], ["O", "4a", 0.0369, 0.5066, 0.5579], ["O", "4a", 0.0416, 0.632, 0.4238], ["O", "4a", 0.0634, 0.1642, 0.5576], ["O", "4a", 0.0818, 0.537, 0.8196], ["O", "4a", 0.0861, 0.9418, 0.5498], ["O", "4a", 0.0867, 0.3312, 0.2025], ["O", "4a", 0.0867, 0.8439, 0.8164], ["O", "4a", 0.0963, 0.2881, 0.3918], ["O", "4a", 0.0968, 0.9816, 0.2249], ["O", "4a", 0.1012, 0.1552, 0.8149], ["O", "4a", 0.1296, 0.6646, 0.2623], ["O", "4a", 0.1964, 0.7158, 0.5593]]}}, "measured": ["Measured at 163 K: a = 5.683 Å, b = 12.394 Å and c = 16.849 Å (Cao et al., Inorganic Chemistry, 2011; COD 4327180). The relaxed volume is 0.3% larger. In the measured cell, the relaxed fractional coordinates put every atom within 0.07 Å of its measured place."], "notes_on_the_results": {"notes": ["Relaxed Bi₂I₄O₁₃: space group P2_12_12_1, 76 atoms in the primitive cell, 15.66 Å³ per atom, 6.33 g/cm³", "Neighbours: Bi1 has 7 O at 2.28 to 2.67 Å [1 more O at 3.11 Å]. Bi2 has 8 O (5 at 2.27 to 2.39 and 3 at 2.70 to 2.89 Å). I1, I2 and I4 have 3 O at 1.83 to 1.89 Å [IO₃ trigonal pyramid]. I3 has 4 O at 1.83 to 2.07 Å. O1, O3 and O5 have 1 I at 1.85 to 1.89 Å and 1 Bi at 2.28 to 2.37 Å (I–O–Bi 118 to 142°). O2, O6, O11 and O13 have 1 I at 1.83 to 1.84 Å and 1 Bi at 2.58 to 2.89 Å (I–O–Bi 115 to 132°). O4 and O9 have 1 I at 1.85 Å. O7, O10 and O12 have 1 I at 1.89 to 2.07 Å and 2 Bi at 2.27 to 2.39 Å. O8 has 1 I at 1.86 Å and 2 Bi at 2.61 and 2.70 Å. The shortest Bi–Bi distance is 3.77 Å.", "Formation energy: −0.698 eV per atom, from rhombohedral Bi (space group R-3m), solid I₂ (space group Cmce) and O₂ molecules.", "Magnetism: no moments survive from a start with parallel spins.", "Band gap (rev-vdW-DF2): 2.84 eV, direct, at Γ. Spin–orbit coupling, which is left out, may narrow this gap. In our tests on 266 insulators with bismuth, pooled over methods from PBE and r²SCAN to hybrids and G₀W₀, it took 0.45 eV off the gap in the median, and up to 1.7."]}, "run_times": {"this_calculation": ["The learned potential PET-MAD, first guess at the structure, which DFT may not use (76 atoms): 23 s on 4 vCPUs (AMD EPYC).", "VASP, rev-vdW-DF2 single point, 2 runs (76 atoms): 22 min (20 k-points) and 39 min (6 k-points, spin-polarised, light settings) on 32 vCPUs (AMD EPYC).", "The learned potential PET-OMat, finite-difference Hessian to precondition DFT's relaxation (76 atoms): 46 s on 4 vCPUs (AMD EPYC).", "VASP, rev-vdW-DF2 relaxation (76 atoms, 6 k-points, 4 steps): 34 min on 32 vCPUs (AMD EPYC).", "VASP, rev-vdW-DF2 single point with band energies (76 atoms, 8 k-points, bands at 36 k-points): 85 min on 32 vCPUs (AMD EPYC).", "Together these used 96 vCPU-hours."]}}